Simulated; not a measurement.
{"formula": "Mn2InO4", "space_group": "I4_1/amd", "property": "band gap", "method": {"name": "HSE06, without phonons or spin–orbit coupling", "program": "dft", "known_error": "In our tests HSE06 left no gap in two magnets that are measured to have one of about 1 eV or more."}, "notes": ["The calculation keeps the crystal's symmetry, so it could miss a gap that needs orbitals or charges to order, or atoms to pair.", "The remaining notes are on the crystal's structure and ground state.", "r²SCAN+U can choose the wrong magnetic order, or give one to a crystal that really has none."], "caution": "The crystal's structure or ground state is in some doubt; see the notes after the results.", "structure": {"origin_choice": 2, "cell": {"a": 6.071, "c": 9.263}, "sites": [["Mn", "8c", 0, 0, 0], ["In", "4b", 0, 0.25, 0.375], ["O", "16h", 0, 0.0264, 0.7567]], "relaxed_in": "r²SCAN+U (U = 1.7 eV on Mn)", "starting_structure": "a calculated one from the Open Quantum Materials Database"}, "values": {"sizes_of_the_largest_moments_within_atomic_spheres_μB": {"Mn": 3.83}}, "ground_state": {"method": "r²SCAN+U", "program": "dft", "energy_above_hull_meV_per_atom": 80, "band_gap_eV": 0.0, "magnetic_order": "antiferromagnetic", "kind_of_order_is_decided_in_this_method": false}, "notes_on_the_results": {"notes": ["The remaining notes are on the crystal's structure and ground state.", "The crystal's relaxation began in space group Fd-3m with 14 atoms in the primitive cell, and didn't keep that symmetry.", "Against the structure on which the magnetic orders were first compared, the lowest one's relaxation strains the crystal by up to 5.2% and shifts atoms by up to 0.05 Å.", "The crystal comes out as a metal with its U, which suits insulators: a U favours moments, and an order of charges or orbitals that would open a gap can be missed."]}, "run_times": {"this_property": ["HSE06 single point with band energies, 2 runs (28 atoms, 75 k-points, bands at 7 k-points, spin-polarised): 3.0 to 3.1 min each on 32 vCPUs (Intel Xeon).", "PBEsol+U single point, 2 runs (28 atoms, 8 k-points, spin-polarised): 13 to 20 s each on 4 vCPUs (Intel Xeon).", "PBEsol+U search for the lowest filling of the orbitals (28 atoms, 8 k-points, spin-polarised, light settings): 1.9 min on 4 vCPUs (Intel Xeon).", "Together these used 3.4 vCPU-hours."]}}